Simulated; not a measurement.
{"film": "amorphous In–Ga–Zn oxide (In:Ga:Zn = 2:1:3)", "defect": "one H in an oxygen vacancy", "series": "Single H atoms in oxygen vacancies in amorphous In–Ga–Zn oxide (In:Ga:Zn = 2:1:3), from site to site", "method": "Plane-wave PAW DFT in our DFT code, at the one k-point (¼, ¼, ¼) and at the film's own fixed lattice. r²SCAN found the structures, with the middle of a smooth cutoff at 330 eV in the searches and then at 540 eV. HSE06, DD-PBE0 and HISS are single points at those structures, at 510 eV. DD-PBE0 has 1/ε∞ = 0.26 of exact exchange, by the film's calculated ε∞, and HISS is a double range-separated hybrid. An even number of electrons was relaxed without spin, and then tested for a lower magnetic state in r²SCAN, but in the hybrids only at saddles with a narrow gap. \"HSE06, relaxed\" is no single point, but has each structure converged again in HSE06. At each charge DFT relaxed starting structures about the site, and for a full shell that stayed there a learned potential proposed more. The lowest form at the site was taken, which needn't be the lowest in the cell. Where hops were searched, it then settled, step by step, into any lower minimum that it reaches with its electrons kept, either over less than 0.2 eV or, if that minimum is no hop away, by a way no higher than its lowest hop. Values are for the settled form unless they say otherwise. Only forms with the H on metal were searched, and a hydroxyl beside trapped electrons may lie lower. Further electrons count as the defect's if a metal within 4.2 Å of the H has a good share of them, so their trap may be a new bond beside it. Some starts at −1 moved metals or an O by 1 to 3 Å to make room for one, and how fast such a form arises is unknown. The learned potential followed up only the first round of those starts, and only where that gave a new or lower form. A formation energy has the Fermi level at the conduction edge, counts O from ½O₂ and H from ½H₂ at rest, and has Kumagai and Oba's correction for a charge's images. A level (q/q′) is the Fermi level at which those charges tie. Levels are counted from the same method's conduction edge in the perfect cell, with its atoms at rest, so a negative one is in the gap and a positive one in the band. That edge is at Γ, from a 2×2×2 mesh. Electrons that spread over more than a quarter of the atoms are the band's, and give no value. Atoms' shares and charges, lengths and harmonic wavenumbers are r²SCAN's. A free energy adds the ideal gas and three modes for each atom that comes or goes, and no other change in the film's vibrations or edges. To see whether the glass itself had relaxed, each full shell's form was undone, with any missing O put back in the best of up to 25 holes. A form one hop away wasn't, and may include such a gain. It's the end of one of the lowest few hops, and others may end lower. In, Ga and Zn count as bonded to O within 2.65, 2.35 and 2.5 Å, and to H within 2.45, 2.2 and 2.25. A bond to O is broken or made if it passes that by 0.15 Å on both sides. Coordinates are in Å from the O, the vacant site, the H or the middle of two H.", "film's_making": "The film is modelled by 7 cubic, periodic and stoichiometric cells of 162 atoms, with no surface and no hydrogen of their own. A learned potential cooled each from a melt, at 10 K/ps from 1,900 to 700 K, at no pressure. 3 more of this film's cells were dropped for beginning to crystallise. r²SCAN relaxed the cells to zero pressure, though a cube keeps a shear stress of about 1 GPa, and aged them: it put a vacancy (neutral, and +2) or a proton at each O, or a hydride beside each metal atom, relaxed, undid that and relaxed again, and kept any form that was over 0.04 eV lower with no O–O or metal–metal bond. A wider search can still find lower ones. A sputtered or ALD film isn't made so, and its structure may differ.", "known_errors": "At 34 sites r²SCAN's search was repeated with twice the effort and another seed. Of their 60 forms, 49 kept their energy within 0.05 eV. Seven came out lower, by up to 0.4 eV (about 30% of r²SCAN's gap), and four higher, by up to 0.75. Forms in five compositions were relaxed again in cells eight times as large, in r²SCAN at the lower cutoff and with no new search. Some bare vacancies then gave their electrons to the band, and fell by 0.4 to 1.5 eV (30% of r²SCAN's gap or more), so the small cell can hold forms that a film wouldn't. They were all three neutral ones whose filled level lay within 0.3 eV of the conduction edge, three of 13 from there to 0.7, and seven of nine at +1 within 0.6, but none of 13 deeper forms. With electrons kept at the defect, 39 levels moved by 0.05 eV (root mean square; 4% of that gap), and 81 formation energies by 0.06, but 20 others, in which more than five atoms move over 0.5 Å, by 0.18 (15%). At the same structures, 16 r²SCAN levels differed in VASP by 0.04 eV, and 40 formation energies by 0.07 (root mean squares; 3 and 5% of the gap). From each method's conduction edge, 29 levels lay on average 0.57 eV higher in r²SCAN than in the RPA with G₀W₀'s edge, and 0.40 higher in HSE06 (19 and 14% of G₀W₀'s gap). DD-PBE0's and HISS's differed from the RPA's by 2 and 5% of it (root mean squares), though their gaps are 17% wider. Those tests were made before starts that rearrange the film were added at −1. With about twice the starts, that form's energy then stayed within 0.05 eV at 11 of 16 sites, fell at two, by up to 0.7 eV (about half of r²SCAN's gap), and rose at three, by up to 0.5. In cells eight times as large, 20 forms with two electrons trapped beside one H were relaxed again too. Five of the nine whose filled level lay over r²SCAN's conduction edge or within 0.3 eV of it gave them to the band, but none of 11 deeper ones. With their electrons kept, their levels moved by 0.05 eV (root mean square; 3% of r²SCAN's gap). ", "lab_check": "We found no measured thermodynamic level or formation energy of this defect in an amorphous film, so those and their trends with composition are unchecked. In crystalline ZnO, r²SCAN makes H on an O site a shallow donor, as is observed. Five of hydrogen's harmonic wavenumbers in crystalline ZnO and In₂O₃ were 5.3% from measured ones in r²SCAN (root mean square, with the stretches' anharmonicity taken out), which just misses our bar of 5%. This defect's two were 8% low and 5% high. HSE06's gap of amorphous InGaZnO₄ is 21% under measured ones, and DD-PBE0's and HISS's are 8 to 9% over.", "cell": {"atoms": "In24 Ga12 Zn36 O90", "side_Å": 12.63, "film's_density_g/cm³": 6.06}, "site": "cell 2, site 155 (InGaZn2), an O that was chosen at random, apart from its cell's others", "that_O_in_the_perfect_film": {"its_metals_(and_how_many_O_each_has)": "Ga at 1.86 Å (4 O), Zn at 1.99 Å (4 O), Zn at 2.07 Å (4 O), In at 2.24 Å (6 O)", "Bader_charge_e": -1.3, "electron's_potential_energy_over_the_mean_at_O_eV": -0.7, "atoms_within_3.5_Å_xyz": "O 0.00 0.00 0.00; Ga 0.72 0.69 -1.58; Zn -0.11 1.19 1.59; Zn -1.89 -0.48 -0.69; In 1.11 -1.63 1.07; O 0.79 -0.30 2.76; O 0.68 2.53 -1.43; O 2.56 0.47 -1.49; O -0.90 -2.40 1.60; O -2.25 1.15 -1.69; O 1.03 -2.91 -0.50; O -1.73 -2.16 -1.59; O 0.17 0.12 -3.23; O -2.09 1.61 1.96; O -3.26 -0.91 0.62; Zn -1.29 2.96 -1.19; O 1.16 2.57 2.03"}, "cell's_gap_eV": {"r²SCAN": 1.14, "HSE06": 2.24, "DD-PBE0": 3.03, "HISS": 3.15, "HSE06, relaxed": 2.3}, "calculated_static_permittivity_in_the_correction": 14.4, "charges": [{"charge": "+1", "starting_structures": "27", "hydrogen_is": "H on metal", "hydrogen": [{"nearest_O_Å": 2.768, "its_metals": "Ga at 1.68 Å (3 O), Zn at 2.01 Å (3 O)", "Bader_charge_e": -0.48}], "from_the_chosen_site_Å": 0.24, "film's_change": {"furthest_move": "Zn by 0.38 Å"}, "atoms_within_3.5_Å_xyz": "H 0.00 0.00 0.00; Ga 0.70 0.50 -1.45; Zn -0.10 0.97 1.76; Zn -2.17 -0.69 -0.78; O 0.69 2.34 -1.30; In 1.25 -2.07 1.37; O 2.53 0.27 -1.35; O -2.23 0.99 -1.60; O 0.78 -0.53 2.79; O 0.18 -0.07 -3.11; O 1.05 -2.92 -0.45; O -2.03 1.37 2.05; O -0.85 -2.60 1.68; O -1.66 -2.32 -1.50; Zn -1.26 2.82 -1.09; O 1.17 2.35 2.09", "H's_wavenumbers_cm⁻¹": [1398, 706, 678], "formation_energy_eV": {"r²SCAN": 3.92, "HSE06": 4.0, "DD-PBE0": 4.36, "HISS": 4.68, "HSE06, relaxed": 4.01}, "of_which_the_images'_correction_in_r²SCAN_eV": 0.1, "to_add_for_a_free_energy_eV": {"for its H, against 0.05 bar of H₂": {"100 °C": 0.29, "250 °C": 0.41}, "note": "Those two gases can't be in equilibrium together. In H₂, water sets a far lower potential for O, which wasn't calculated."}}, {"charge": "0", "starting_structures": "11, of which 5 gave electrons to the conduction band", "hydrogen_is": "H on metal", "hydrogen": [{"nearest_O_Å": 2.543, "its_metals": "Ga at 1.62 Å (3 O), Zn at 1.90 Å (4 O)", "Bader_charge_e": -0.46}], "trapped_electrons": {"of_the_highest_filled_level": "Zn with 2 O has 18% (and gains 0.32 e), In with 4 O has 18% (and gains 0.39 e)", "closest_of_those_metals": "Zn–In at 2.88 Å, against 3.12 in the perfect film"}, "from_the_chosen_site_Å": 0.8, "film's_change": {"furthest_move": "In by 0.95 Å", "move_over_0.5_Å": "2 In, 7 O, 3 Zn and 1 Ga", "bonds_broken": "4 In–O, 2 Ga–O and 3 Zn–O", "bonds_made": "6 In–O, 1 Ga–O and 2 Zn–O"}, "trapped_electrons'_Kohn–Sham_level_eV": {"r²SCAN": -0.33, "HSE06": -0.95, "DD-PBE0": -1.69, "HISS": -1.56, "HSE06, relaxed": -0.88}, "formation_energy_eV": {"r²SCAN": 5.05, "HSE06": 5.09, "DD-PBE0": 5.13, "HISS": 5.66, "HSE06, relaxed": 5.07}}, {"charge": "−1", "starting_structures": "117, of which 56 gave electrons to the conduction band, 3 trapped their charge elsewhere in the film and 6 went to another place or bonding", "hydrogen_is": "H on metal", "hydrogen": [{"nearest_O_Å": 2.592, "its_metals": "Ga at 1.59 Å (3 O), Zn at 1.79 Å (4 O)", "Bader_charge_e": -0.46}], "trapped_electrons": {"of_the_highest_filled_level": "In with 4 O has 19% (and gains 0.71 e), Zn with 2 O has 18% (and gains 0.48 e)", "closest_of_those_metals": "In–Zn at 2.60 Å, against 3.12 in the perfect film"}, "from_the_chosen_site_Å": 1.2, "film's_change": {"furthest_move": "O by 0.97 Å", "move_over_0.5_Å": "6 O, 2 In and 2 Zn", "bonds_broken": "3 In–O, 2 Ga–O and 2 Zn–O", "bonds_made": "4 In–O and 1 Zn–O"}, "atoms_within_3.5_Å_xyz": "H 0.00 0.00 0.00; Ga 0.97 1.05 -0.70; Zn -1.77 -0.20 -0.20; O 0.62 0.65 -2.43; O -1.81 1.79 -0.56; In 1.84 -0.39 1.84; O -1.42 -2.21 -0.56; O 1.38 -2.20 0.81; O 2.79 0.69 -0.30; Zn 0.29 1.60 2.43; O -1.98 -0.25 -2.31; O 1.12 2.87 -0.38; O -2.84 -0.46 1.40; Zn -1.21 1.52 -2.57; In -0.54 -3.02 1.11; In -0.72 -1.99 -2.49", "H's_wavenumbers_cm⁻¹": [1768, 1032, 611], "trapped_electrons'_Kohn–Sham_level_eV": {"r²SCAN": -0.38, "HSE06": -1.02, "DD-PBE0": -1.76, "HISS": -1.59, "HSE06, relaxed": -1.08}, "formation_energy_eV": {"r²SCAN": 5.04, "HSE06": 4.75, "DD-PBE0": 4.44, "HISS": 4.79, "HSE06, relaxed": 4.7}, "of_which_the_images'_correction_in_r²SCAN_eV": 0.08, "to_add_for_a_free_energy_eV": {"note": "Those two gases can't be in equilibrium together. In H₂, water sets a far lower potential for O, which wasn't calculated."}}], "level_(+1/−1)_from_the_conduction_edge_eV": {"r²SCAN": 0.56, "HSE06": 0.38, "DD-PBE0": 0.04, "HISS": 0.05, "HSE06, relaxed": 0.35}, "stable_charge_at_the_conduction_edge,_before_any_hop": {"r²SCAN": "+1", "HSE06": "+1", "DD-PBE0": "+1", "HISS": "+1", "HSE06, relaxed": "+1"}, "those_methods_agree_on_it": true, "formation_energy_of_this_site's_vacancy_with_no_H,_before_any_settling_elsewhere,_by_charge_eV": {"0": {"r²SCAN": 3.4, "HSE06": 3.22, "DD-PBE0": 3.27, "HISS": 3.73, "HSE06, relaxed": 3.13}}, "energy_of_filling_it_from_H₂,_for_each_H,_with_electrons_at_the_conduction_edge_eV": {"from charge 0 to +1": {"r²SCAN": 0.52, "HSE06": 0.78, "DD-PBE0": 1.09, "HISS": 0.95, "HSE06, relaxed": 0.89}}, "repeats": [{"method": "Exact exchange with RPA correlation in our DFT code, on r²SCAN's orbitals, with a screening cutoff of 200 eV and at the same k-point and structures. The program warns of so coarse a mesh, but in one InGaZnO₄ cell a 2×2×2 one moved a level and two barriers by under 0.01 eV (about 1% of a barrier). The gap and the edge are G₀W₀'s, on r²SCAN, with a 2×2×2 mesh and a screening cutoff of 100 eV, and the images' correction is r²SCAN's.", "cell's_gap_eV": 2.64, "level_(+1/−1)_from_the_conduction_edge_eV": 0.07}], "notes": ["At charge 0, in r²SCAN, the highest filled level lies over the conduction edge or within 0.6 eV of it, so in a larger cell the band may take its electrons."], "note_on_the_runs": "A run of rough relaxations has up to four, with the time of all and the steps of the longest.", "run_times": ["rough r²SCAN relaxations of a search, in our DFT code, 13 runs (162 atoms): 32 to 278 s each on 8 vCPUs (AMD EPYC).", "relaxations with a learned potential, and not DFT, 2 runs (162 atoms): 7 s each on one shared H100.", "rough r²SCAN relaxations of a search, in our DFT code, 51 runs (162 atoms): 137 to 1,982 s each on 4 vCPUs (AMD EPYC, AMD EPYC 9755, Intel Xeon).", "r²SCAN relaxation and single point, in our DFT code, 5 runs (162 atoms): 212 to 568 s each on 8 vCPUs (AMD EPYC, AMD EPYC 9755, Intel Xeon).", "single points in HSE06, DD-PBE0, HISS, with the search for lower states, in our DFT code, 4 runs (162 atoms): 39 to 155 s each on one H100.", "HSE06 relaxation and single point, in our DFT code, 4 runs (162 atoms): 28 to 86 s each on one H100.", "r²SCAN force constants by finite differences, in our DFT code, 3 runs (162 atoms): 189 to 272 s each on 8 vCPUs (AMD EPYC, AMD EPYC 9755).", "the molecule O₂ in each method, in our DFT code (2 atoms): 46 s on one H200.", "the molecule H₂ in each method, in our DFT code (2 atoms): 46 s on one H200.", "single point with r²SCAN, then GW, in our DFT code (162 atoms): 42 s on one H100.", "single point with r²SCAN, then the RPA, in our DFT code, 2 runs (162 atoms): 82 to 86 s each on one H100.", "single points in HSE06, DD-PBE0, HISS, with the search for lower states, in our DFT code (162 atoms): 574 s on 16 vCPUs (AMD EPYC).", "HSE06 relaxation and single point, in our DFT code (162 atoms): 355 s on 16 vCPUs (AMD EPYC).", "single points in r²SCAN, HSE06, DD-PBE0, HISS, with the search for lower states, in our DFT code (162 atoms): 3,157 s on 32 vCPUs (Intel Xeon).", "single points in HSE06, with the search for lower states, in our DFT code (162 atoms): 38 s on one H100."]}